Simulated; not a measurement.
{"property": "hyperfine couplings of a paramagnetic defect, as ESR and ENDOR would see them", "host": "α-Al₂O₃", "formula": "Al2O3", "defect": "C on a site of Al next to Zr on a site of Al", "symbol": "C_Al–Zr_Al", "charge": 1, "spin_S": "1/2", "method": "Every coupling is calculated by DFT, and not measured, in the plane-wave PAW program VASP 6.6.1 (a patched build), with the tensors as in Szász, Hornos, Marsman and Gali (Phys. Rev. B 88, 075202). Each is under its method's name: the screened hybrid HSE06; DD-PBE0, an unscreened hybrid with a share of 1/ε∞ = 0.322 of exact exchange (with ε∞ from r²SCAN in our DFT code); the meta-GGA r²SCAN; or the GGA PBEsol. With less exact exchange a trapped carrier tends to spread further. The cell has 190 sites, on r²SCAN's lattice from our DFT code, with the Γ point alone, a cutoff of 400 eV and the PAW files Al_GW, C, O and Zr_sv_GW. The starting structure and the spin came from an earlier search over sites, shapes and spins, in r²SCAN and HSE06 in our DFT code. HSE06 relaxed it at that spin, aiming at forces under 0.05 eV/Å. Each method was then made self-consistent at that one structure and spin, from HSE06's orbitals. The contact term includes VASP's perturbative term for the core's polarisation at C and O, which VASP finds with a GGA's potential in every method. It leaves out the frozen core's polarisation at Al and Zr. The calculation is scalar-relativistic, with no spin–orbit coupling, and so has no g shift and no orbital term. It has no vibrations either. Nuclear spins, moments and abundances are from EasySpin's table, after Stone (IAEA INDC(NDS)-0658 and 0650).", "lab_check": "For nuclei other than transition-metal guests' own, the method passed its check against 73 measured couplings of 45 centres: HSE06's median error in a coupling's size was 7%, with 65 within 30%. DD-PBE0's was 7%, r²SCAN's 10% and PBEsol's 19%. HSE06's median error in 16 measured quadrupole couplings' sizes was 8%, and 58 of 71 centres had the point group of their source's model. Signs weren't checked, and many of the measured values were read from abstracts or from others' tables. Another 8 measured centres have no finished calculation.", "known_error": "In tests in HSE06 on a few centres, the largest coupling of the atom with the most spin changed by up to 7% in a cell twice as large (5 centres, in SiC, AlN, Si₃N₄ and HfO₂), by up to 3% with a higher cutoff and finer grids (9 centres), and by under 1% when relaxed further (10). In the first two of those tests, weaker couplings changed by up to 11% and 6%. All of those were at the Γ point. For five more centres in smaller cells of InGaZnO₄, In₂O₃ and ZnO, three of them at a mean-value point, the higher cutoff and finer grids changed none by over 4%. In narrower gaps the spin reaches further, and the errors are larger: for Se⁺ in Si, in PBEsol, 512 sites on a mesh changed the nearest Si's coupling by about 20%, and a weaker one by over a factor of two. Each PAW file was tested on a few small radicals or free ions, against all-electron X2C in PySCF in the same functional, with the coupling's operator by our own code. Each isotope below has VASP's error in a for the worst test with s-like spin, and for the worst with pure p or d spin, whose a comes from polarisation alone, where there was such a test. Those errors are percentages of the all-electron HSE06 value, and a positive one lies on the side away from zero. With p or d spin, much of r²SCAN's and PBEsol's difference from HSE06 in a is this error in the core's treatment, so b and the atoms' spins compare the functionals more fairly. The field gradients weren't tested in that way. Quadrupole couplings of B, Zn, Ga, Ge and In may be somewhat off. Searching 61 defects again, with three times the random moves, found a lower state at 7 of their 183 stable charges (4%).", "definitions": "Couplings are for H = S·A·I, with the state's whole spin S, and include the sign of the isotope's magnetic moment. The isotropic part a is the contact term. The axial part b is half of the dipolar principal value of largest size, so an axial tensor has a + 2b along its axis and a − b across it. At g = 2, 28.0 MHz splits a line by 1 mT. Vzz is the electric field gradient's principal value of largest size, and η is |Vxx − Vyy|/|Vzz|. In the methods other than HSE06, b and Vzz are from the principal values whose axes lie nearest to HSE06's. An atom's spin is the net spin, in electrons, of all the space that is nearer to it than to any other atom, so a vacancy's is shared among its neighbours. The parts by angular momentum are those within its PAW sphere, which misses much of a diffuse orbital and can take in some of a neighbour's. Places are in Å from the defect's middle. They and the axes are in the Cartesian frame of the primitive cell below. A small v is a vacancy.", "notes": ["In the search this charge was never the lowest, at any Fermi level in the gap, so it would be seen only out of equilibrium, as after light or irradiation.", "The quadrupole coupling of Al may be somewhat too small, through its PAW file.", "A small a of Zr is rough, and wasn't used in finding the point group. The couplings were calculated with VASP's fine grid doubled. "], "structure_in_HSE06": {"in_words": "One C lies 0.65 Å from a 6-fold site of Al, with 3 O at 1.39 Å. One Zr lies on a 6-fold site of Al, with 6 O at 2.00 to 2.10 Å. Those two atoms are 3.07 Å apart.", "atoms_as_element_x_y_z_spin": ["C 0.00 0.00 1.53 0.67", "Zr 0.00 0.00 -1.53 0.01", "O 1.37 -0.06 1.79 0.07", "O -0.74 -1.15 1.79 0.07", "O -0.63 1.22 1.79 0.07", "O 0.89 1.46 -0.50 0.02", "O 0.82 -1.50 -0.50 0.02", "O -1.71 0.04 -0.50 0.02", "O 1.77 0.13 -2.66 0.00", "O -0.99 1.47 -2.66 0.00", "O -0.77 -1.59 -2.66 0.00"]}, "spin_on_all_atoms_by_element": {"HSE06": {"Al": 0.04, "C": 0.67, "O": 0.28, "Zr": 0.01}, "DD-PBE0": {"Al": 0.04, "C": 0.69, "O": 0.27, "Zr": 0.01}, "r²SCAN": {"Al": 0.04, "C": 0.68, "O": 0.27, "Zr": 0.01}, "PBEsol": {"Al": 0.05, "C": 0.62, "O": 0.32, "Zr": 0.01}}, "isotopes": {"¹³C": {"I": "1/2", "γ/2π_MHz/T": 10.708, "natural_abundance_percent": 1.07, "tests_on_radicals": {"with s-like spin": {"all_electron_a_in_HSE06_MHz": 288, "VASP's_error_percent": {"HSE06": 1, "r²SCAN": 9, "PBEsol": 5}}, "with pure p spin": {"all_electron_a_in_HSE06_MHz": 83.2, "VASP's_error_percent": {"HSE06": 5, "r²SCAN": 40, "PBEsol": 19}}, "VASP's_error_in_b_in_HSE06_percent": 3}}, "⁹¹Zr": {"I": "5/2", "γ/2π_MHz/T": -3.975, "Q_barn": -0.176, "natural_abundance_percent": 11.22, "tests_on_radicals": {"with pure d spin": {"all_electron_a_in_HSE06_MHz": 241, "VASP's_error_percent": {"HSE06": 16, "r²SCAN": 58}}, "with s-like spin": {"all_electron_a_in_HSE06_MHz": -255, "VASP's_error_percent": {"HSE06": -12, "r²SCAN": -9, "PBEsol": -10}}, "VASP's_error_in_b_in_HSE06_percent": 0}}, "¹⁷O": {"I": "5/2", "γ/2π_MHz/T": -5.774, "Q_barn": -0.0256, "natural_abundance_percent": 0.038, "tests_on_radicals": {"with s-like spin": {"all_electron_a_in_HSE06_MHz": -275, "VASP's_error_percent": {"HSE06": 3, "r²SCAN": 15, "PBEsol": 6}}, "with pure p spin": {"all_electron_a_in_HSE06_MHz": -58.8, "VASP's_error_percent": {"HSE06": 5, "r²SCAN": 69, "PBEsol": 19}}, "VASP's_error_in_b_in_HSE06_percent": 2}}, "²⁷Al": {"I": "5/2", "γ/2π_MHz/T": 11.103, "Q_barn": 0.1466, "natural_abundance_percent": 100.0, "tests_on_radicals": {"with s-like spin": {"all_electron_a_in_HSE06_MHz": 640, "VASP's_error_percent": {"HSE06": -1, "r²SCAN": -5, "PBEsol": 0}}, "with pure p spin": {"all_electron_a_in_HSE06_MHz": -118, "VASP's_error_percent": {"HSE06": 4, "r²SCAN": 11, "PBEsol": -4}}, "VASP's_error_in_b_in_HSE06_percent": 0}}}, "about_the_shells": "No symmetry was imposed on the runs. The approximate point group has those of the crystal's operations that keep the nearby atoms within 0.07 Å (0.2 Å in a flexible network, if its bonds match), and the main spins and their couplings within 15%, in HSE06 or on a mesh if one was run. Spins and tensors are averaged over it, since the supercell and its k-point often have less symmetry than the defect. Where they split like nuclei by more than that, the group found is too low. A shell is the nuclei of one element that lie about as far from the defect's middle and whose principal values match within about 5% of the largest, by symmetry or by chance. Its values are their mean, and its place, neighbours and axis are those of one of them. Only the defect's own atoms, those with the most spin and the most strongly coupled are given, and none that lies nearly as close to the defect's image in the next cell. The values are for one frozen structure, whose spin can be gathered on fewer atoms than ESR finds. A real centre that hops or tunnels between like distortions shows their average, and one on another of the host's sites may differ.", "approximate_point_group": "C3", "shells": [{"nucleus": "¹³C", "count": 1, "role": "the defect's own and the one with the most spin in HSE06", "place_Å": "0.00 0.00 1.53", "neighbours": "3 O at 1.39 Å", "spin_on_each_atom": {"HSE06": 0.674, "DD-PBE0": 0.685, "r²SCAN": 0.681, "PBEsol": 0.618}, "spin_in_its_sphere_in_HSE06": {"s": 0.076, "p": 0.377}, "isotropic_a_MHz": {"HSE06": 494, "DD-PBE0": 505, "r²SCAN": 550, "PBEsol": 441}, "core's_part_of_a_in_HSE06_MHz": -79.1, "axial_b_MHz": {"HSE06": 75.7, "DD-PBE0": 77.0, "r²SCAN": 78.7, "PBEsol": 68.4}, "principal_values_in_HSE06_MHz": [646, 419, 419], "axis_of_b_in_HSE06": "0.00 0.00 1.00"}, {"nucleus": "⁹¹Zr", "count": 1, "role": "the defect's own", "place_Å": "0.00 0.00 -1.53", "from_the_nearest_atom_with_the_most_spin_Å": 3.07, "neighbours": "6 O at 2.00 to 2.10 Å", "spin_on_each_atom": {"HSE06": 0.007, "DD-PBE0": 0.006, "r²SCAN": 0.007, "PBEsol": 0.014}, "spin_in_its_sphere_in_HSE06": {"d": 0.002}, "isotropic_a_MHz": {"HSE06": 4.24, "DD-PBE0": 4.42, "r²SCAN": 5.65, "PBEsol": 3.88}, "axial_b_MHz": {"HSE06": -0.44, "DD-PBE0": -0.39, "r²SCAN": -0.38, "PBEsol": -0.68}, "principal_values_in_HSE06_MHz": [4.68, 4.68, 3.36], "axis_of_b_in_HSE06": "0.00 0.00 1.00", "quadrupole_coupling_eQVzz/h_MHz": {"HSE06": -24.3, "DD-PBE0": -24.5, "r²SCAN": -24.5, "PBEsol": -22.8}, "η_in_HSE06": 0.0}, {"nucleus": "¹⁷O", "count": 3, "place_Å": "-0.63 1.22 1.79", "from_the_nearest_atom_with_the_most_spin_Å": 1.39, "neighbours": "1 C at 1.39 Å and 3 Al at 1.96 to 2.21 Å", "spin_on_each_atom": {"HSE06": 0.065, "DD-PBE0": 0.064, "r²SCAN": 0.062, "PBEsol": 0.07}, "spin_in_its_sphere_in_HSE06": {"s": 0.004, "p": 0.039}, "isotropic_a_MHz": {"HSE06": -36.0, "DD-PBE0": -36.4, "r²SCAN": -42.8, "PBEsol": -31.8}, "core's_part_of_a_in_HSE06_MHz": 7.29, "axial_b_MHz": {"HSE06": -12.7, "DD-PBE0": -12.8, "r²SCAN": -12.7, "PBEsol": -12.3}, "principal_values_in_HSE06_MHz": [-61.4, -24.4, -22.1], "axis_of_b_in_HSE06": "-0.07 0.24 0.97", "quadrupole_coupling_eQVzz/h_MHz": {"HSE06": -9.25, "DD-PBE0": -9.34, "r²SCAN": -9.24, "PBEsol": -8.7}, "η_in_HSE06": 0.23}, {"nucleus": "²⁷Al", "count": 3, "place_Å": "0.03 2.77 3.11", "from_the_nearest_atom_with_the_most_spin_Å": 3.19, "neighbours": "6 O at 1.82 to 2.14 Å", "spin_on_each_atom": {"HSE06": 0.006, "DD-PBE0": 0.006, "r²SCAN": 0.006, "PBEsol": 0.007}, "spin_in_its_sphere_in_HSE06": {"s": 0.001, "p": 0.002, "d": 0.001}, "isotropic_a_MHz": {"HSE06": 11.8, "DD-PBE0": 10.9, "r²SCAN": 12.7, "PBEsol": 16.4}, "axial_b_MHz": {"HSE06": 1.35, "DD-PBE0": 1.32, "r²SCAN": 1.36, "PBEsol": 1.47}, "principal_values_in_HSE06_MHz": [14.5, 10.6, 10.4], "axis_of_b_in_HSE06": "0.28 0.79 0.54", "quadrupole_coupling_eQVzz/h_MHz": {"HSE06": 5.28, "DD-PBE0": 5.32, "r²SCAN": 5.07, "PBEsol": 5.1}, "η_in_HSE06": 0.2}, {"nucleus": "¹⁷O", "count": 3, "place_Å": "-1.71 0.04 -0.50", "from_the_nearest_atom_with_the_most_spin_Å": 2.66, "neighbours": "2 Al at 1.77 to 1.80 Å and 1 Zr at 2.00 Å", "spin_on_each_atom": {"HSE06": 0.02, "DD-PBE0": 0.02, "r²SCAN": 0.021, "PBEsol": 0.024}, "spin_in_its_sphere_in_HSE06": {"s": 0.001, "p": 0.012}, "isotropic_a_MHz": {"HSE06": -6.51, "DD-PBE0": -6.75, "r²SCAN": -7.81, "PBEsol": -5.4}, "core's_part_of_a_in_HSE06_MHz": 2.13, "axial_b_MHz": {"HSE06": -3.18, "DD-PBE0": -3.15, "r²SCAN": -3.46, "PBEsol": -3.49}, "principal_values_in_HSE06_MHz": [-12.9, -3.37, -3.29], "axis_of_b_in_HSE06": "0.76 0.13 0.64", "quadrupole_coupling_eQVzz/h_MHz": {"HSE06": -3.05, "DD-PBE0": -3.07, "r²SCAN": -2.93, "PBEsol": -2.86}, "η_in_HSE06": 0.32}, {"nucleus": "²⁷Al", "count": 3, "place_Å": "0.06 2.77 0.37", "from_the_nearest_atom_with_the_most_spin_Å": 3.0, "neighbours": "6 O at 1.77 to 2.21 Å", "spin_on_each_atom": {"HSE06": 0.003, "DD-PBE0": 0.003, "r²SCAN": 0.003, "PBEsol": 0.004}, "spin_in_its_sphere_in_HSE06": {"s": 0.001, "p": 0.001}, "isotropic_a_MHz": {"HSE06": 6.3, "DD-PBE0": 5.86, "r²SCAN": 6.73, "PBEsol": 8.5}, "axial_b_MHz": {"HSE06": 1.12, "DD-PBE0": 1.1, "r²SCAN": 1.13, "PBEsol": 1.22}, "principal_values_in_HSE06_MHz": [8.54, 5.35, 5.01], "axis_of_b_in_HSE06": "0.19 0.89 -0.42", "quadrupole_coupling_eQVzz/h_MHz": {"HSE06": -7.23, "DD-PBE0": -7.28, "r²SCAN": -6.95, "PBEsol": -7.01}, "η_in_HSE06": 0.94}, {"nucleus": "¹⁷O", "count": 3, "place_Å": "-1.64 2.61 3.87", "from_the_nearest_atom_with_the_most_spin_Å": 3.86, "neighbours": "4 Al at 1.84 to 2.00 Å", "spin_on_each_atom": {"HSE06": 0.005, "DD-PBE0": 0.004, "r²SCAN": 0.005, "PBEsol": 0.006}, "spin_in_its_sphere_in_HSE06": {"s": 0.001, "p": 0.003}, "isotropic_a_MHz": {"HSE06": -6.23, "DD-PBE0": -5.93, "r²SCAN": -6.86, "PBEsol": -7.77}, "core's_part_of_a_in_HSE06_MHz": 0.42, "axial_b_MHz": {"HSE06": -0.79, "DD-PBE0": -0.77, "r²SCAN": -0.83, "PBEsol": -0.88}, "principal_values_in_HSE06_MHz": [-7.81, -5.45, -5.43], "axis_of_b_in_HSE06": "-0.43 0.58 0.69", "quadrupole_coupling_eQVzz/h_MHz": {"HSE06": 2.64, "DD-PBE0": 2.65, "r²SCAN": 2.54, "PBEsol": 2.49}, "η_in_HSE06": 0.56}, {"nucleus": "²⁷Al", "count": 3, "place_Å": "-2.41 1.34 2.61", "from_the_nearest_atom_with_the_most_spin_Å": 2.96, "neighbours": "6 O at 1.84 to 1.96 Å", "spin_on_each_atom": {"HSE06": 0.003, "DD-PBE0": 0.003, "r²SCAN": 0.003, "PBEsol": 0.003}, "spin_in_its_sphere_in_HSE06": {"s": 0.001, "p": 0.001, "d": 0.001}, "isotropic_a_MHz": {"HSE06": 5.46, "DD-PBE0": 5.16, "r²SCAN": 5.6, "PBEsol": 6.71}, "axial_b_MHz": {"HSE06": 0.94, "DD-PBE0": 0.93, "r²SCAN": 0.93, "PBEsol": 0.93}, "principal_values_in_HSE06_MHz": [7.34, 4.73, 4.32], "axis_of_b_in_HSE06": "0.96 -0.15 -0.26", "quadrupole_coupling_eQVzz/h_MHz": {"HSE06": 5.44, "DD-PBE0": 5.46, "r²SCAN": 5.24, "PBEsol": 5.33}, "η_in_HSE06": 0.39}], "agreement_between_methods": {"about": "Each is against HSE06. The overlap is 1 − Σ|s − s′|/Σ(|s| + |s′|) over all atoms, and is 1 where their spins are the same. The counts and the mean are over the shells above that have a principal value of 5 MHz or more in HSE06, and the mean is of the changes' sizes, in the principal value whose axis lies nearest to that of HSE06's largest.", "DD-PBE0": {"overlap_of_the_atoms'_spins": 0.99, "shells_with_the_same_sign_of_a": "7 of 7", "same_strongest_shell": true, "mean_change_in_the_largest_principal_value_percent": 4}, "r²SCAN": {"overlap_of_the_atoms'_spins": 0.99, "shells_with_the_same_sign_of_a": "7 of 7", "same_strongest_shell": true, "mean_change_in_the_largest_principal_value_percent": 8}, "PBEsol": {"overlap_of_the_atoms'_spins": 0.94, "shells_with_the_same_sign_of_a": "7 of 7", "same_strongest_shell": true, "mean_change_in_the_largest_principal_value_percent": 18}}, "host_crystal": {"space_group": "R-3c", "primitive_cell_Å": ["-4.7596 0.0000 0.0000", "2.3798 -4.1219 0.0000", "-2.3798 1.3740 4.3321"], "supercell_matrix": [[-2, -3, -1], [0, 2, -1], [3, 0, -1]], "nearest_image_Å": 12.7}, "run_times": ["a rough start in PBEsol or PBEsol+U, an HSE06 relaxation, and the couplings in HSE06 and then in the three other methods, in VASP (190 atoms): 8,959 s on 16 vCPUs (AMD EPYC)."]}